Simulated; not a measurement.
{"property": "adsorption energy", "adsorbate": "SiH2I2", "adsorbate_name": "diiodosilane", "adsorbate_formula": "H2I2Si", "surface": "bare θ-TaN(0001), ending in Ta", "definition": "The energy of the slab with one adsorbate, less those of the relaxed clean slab and the free adsorbate, so that a negative one means binding. It has no zero-point, thermal or spin–orbit term.", "method": "Plane-wave PAW DFT, with a dipole correction and Gaussian smearing of 0.2 eV, extrapolated to none. r²SCAN+rVV10 relaxed the slabs at a cutoff of 570 eV with a shifted 2×2 mesh, and their energies are single points with a shifted 3×3 mesh. rev-vdW-DF2 and vdW-DF2 each relaxed the lowest structure and its references again, with no search of its own (so a looser form may be lower in it) and with the slab scaled to its own lattice, at 510 eV (570 for vdW-DF2). The free adsorbate is in a box, at Γ with 0.01 eV of smearing. The DFT code's cutoffs are the middle of a smooth edge, and its single points have its search for lower electronic states. The slab's runs have no spin.", "slab": "The slab was cut from the bulk crystal, with 7 atomic layers, and Ta outermost on both sides. The lowest 3 are held at the bulk's places. Its cell has 48 Ta and 36 N, and one adsorbate on one side, which is 1.12 per nm².", "search": "The learned potential PET-MAD with D3 and another learned potential proposed poses from 208 starts and 48 further moves. DFT took a few steps in 8 trials, and went on to relax 4. The search was for the whole molecule, and didn't look for its reactions, whose products may lie much lower. Starts were put in contact, so a barrier may lie between the gas and a structure here.", "known_errors": "Against 5 measured energies of small molecules on RuO₂, IrO₂ and TiN, r²SCAN+rVV10 failed our check. It missed them by 0.47 eV on average (41% of their mean), mostly binding too strongly. The other methods' errors in the energies were 31% in rev-vdW-DF2, 17% in vdW-DF2 and 36% in RPBE. None of those adsorbates split or took the slab's atoms. Against the RPA on its own structures, on Cu, Ru, Mo and TiN, r²SCAN+rVV10 bound molecules more strongly by 0.42 eV on average (44%, in 38 cases), and atoms and radicals by 0.45 eV (12%, in 17). rev-vdW-DF2 did so by 21% and 13%. In 70 random cases, two searches that were at least as thorough as this one differed by over 0.05 eV in five (by up to 1.2 eV, or about 50%), and in a sixth only one of them found a minimum with the molecule whole. So a lower structure is missed in a few per cent or more. In 25 cases, 1.3 to 2 times the area moved the energy by 0.02 eV on average (1%), and 0.19 at most. On ten metallic faces two more held layers moved CO's and O's energies by 0.06 eV on average (2%), and by 0.13 at most.", "notes": ["θ-TaN has the structure of WC, and isn't the usual hexagonal phase, ε. Barrier films are mostly cubic or amorphous.", "The energies here count from a higher, metastable form."], "outcome": "No start stayed whole when DFT relaxed it, even one that began with no bond to the surface, so there is no value for the whole adsorbate. The rest is for the lowest product of those starts or of the same at other sites, which needn't be the lowest that there is.", "energy_of_that_product_eV": {"r²SCAN+rVV10": -7.34, "rev-vdW-DF2": -6.61, "vdW-DF2": -5.12}, "agreement": "The 3 functionals agree on the sign. They span 2.22 eV, or 30% of r²SCAN+rVV10's value.", "in_r²SCAN+rVV10": {"geometry": {"about": "A bond here is a distance within 0.4 Å of the sum of two covalent radii, or 0.3 Å with H.", "binding": "It is split into SiH2 (bonded to the surface's Ta) and 2 × I (bonded to the surface's Ta). Within the adsorbate 2 I–Si bonds opened.", "bonds_to_the_surface": {"adsorbate Si (which had bonds to 2 H and 2 I) to surface Ta (which had 3 N among its neighbours)": {"ang": [2.5, 2.56, 2.7], "bond_index_ICOBI": [0.58, 0.61, 0.5]}, "adsorbate I (which had bonds to 1 Si) to surface Ta (which had 3 N among its neighbours)": {"ang": [2.81, 2.83, 2.83, 2.83, 2.86, 2.87], "bond_index_ICOBI": [0.49, 0.49, 0.47, 0.47, 0.44, 0.45]}, "adsorbate H (which had bonds to 1 Si) to surface Ta (which had 3 N among its neighbours)": {"ang": [1.9], "bond_index_ICOBI": [0.31]}}, "height_of_its_lowest_Si_over_the_outermost_Ta_ang": 1.95, "its_most_changed_bonds_free_and_adsorbed_ang": {"Si–H": [[1.475, 1.655], [1.475, 1.487]]}, "largest_move_in_the_slab_but_for_H_ang": {"Ta": 0.08}, "shortest_distance_to_its_periodic_images_ang": 5.06}, "rVV10's_term_within_the_whole_eV": -0.76, "bader_charges_e": {"net_on_the_adsorbate's_atoms": -1.83, "at_its_closest_bonds_before_and_after": {"adsorbate I (which had bonds to 1 Si)": [-0.59, -0.52], "adsorbate Si (which had bonds to 2 H and 2 I)": [2.51, 0.56], "adsorbate H (which had bonds to 1 Si)": [-0.67, -0.67], "surface Ta (which had 3 N among its neighbours)": [0.79, 1.04]}}, "dipole_of_the_free_adsorbate_debye": 0.78, "work_function_clean_and_covered_eV": [5.23, 4.14], "d_band_centre_of_the_clean_site_from_the_fermi_level_eV": {"Ta": 1.42}, "other_relaxed_structures": [{"binding": "It is split into SiH2 (bonded to the surface's Ta) and 2 × I (bonded to the surface's Ta). Within the adsorbate 2 I–Si bonds opened.", "energy_from_the_same_zero_eV": -7.21}], "structure": {"about": "In Å, from the slab's nearest atom, with z along the outward normal.", "cell_ang": [[10.15, 0.0, 0.0], [-5.075, 8.79, 0.0], [0.0, 0.0, 30.0]], "adsorbate": ["Si 1.58 -0.23 1.93", "H -0.08 -0.19 1.89", "H 1.67 -0.25 3.41", "I -1.63 2.96 2.22", "I 3.46 2.96 2.22"], "nearest_atoms_of_the_slab": ["Ta 0.00 0.00 0.00", "Ta 2.62 -1.49 -0.04", "Ta 2.55 1.39 0.01", "Ta 5.16 2.92 -0.02", "Ta 0.08 2.94 -0.03", "Ta 2.56 4.44 -0.01", "Ta -2.52 4.46 -0.02", "Ta -2.53 1.40 -0.01", "Ta -2.49 -1.47 -0.04", "Ta 0.04 -2.96 -0.03", "N 3.44 2.92 -1.44", "N -1.64 2.92 -1.45", "N 0.88 -1.47 -1.47", "N -1.66 -0.01 -1.49", "N 0.89 1.45 -1.48", "N 3.44 -0.01 -1.48"]}}, "as_the_other_functionals_relaxed_it": {"rev-vdW-DF2": {"lattice_longer_by_percent": 0.3, "bond_from_its_Si_to_Ta_ang": 2.52}, "vdW-DF2": {"lattice_longer_by_percent": 2.7, "bond_from_its_Si_to_Ta_ang": 2.57}}, "orbital_levels_from_the_vacuum_eV": {"about": "An empty level within 1.2 eV of the vacuum is left out.", "r²SCAN+rVV10": {"free_adsorbate": {"highest_filled": -6.93, "lowest_empty": -2.03}}}, "runs_below": "They are those on the slab with its adsorbate, and any that ran out of memory. The references' had like inputs, and are left out with their warnings. The first steps were stopped after six on purpose, which the DFT code can call a failure.", "run_times": ["relaxations with a learned potential, and not DFT (89 atoms): 18 s on one shared H100.", "search for poses with the learned potential PET-MAD-S 1.6.0 and D3 (89 atoms): 673 s on 16 vCPUs (Intel Xeon).", "r²SCAN+rVV10 first steps from several poses in the DFT code, 3 runs (89 atoms): 268 to 1,775 s each on 8 vCPUs (AMD EPYC, Intel Xeon).", "r²SCAN+rVV10 relaxation, 3 runs (89 atoms): 228 to 1,285 s each on 8 vCPUs (Intel Xeon).", "run in the DFT code that needed more memory, 2 runs: 762 to 1,160 s each on 8 vCPUs (AMD EPYC, Intel Xeon).", "r²SCAN+rVV10 single point (89 atoms): 822 s on 16 vCPUs (AMD EPYC).", "r²SCAN+rVV10 single point (89 atoms): 1,874 s on 8 vCPUs (Intel Xeon).", "rev-vdW-DF2 relaxation (89 atoms): 230 s on 8 vCPUs (Intel Xeon).", "rev-vdW-DF2 single point (89 atoms): 169 s on 8 vCPUs (Intel Xeon).", "vdW-DF2 relaxation (89 atoms): 345 s on 8 vCPUs (Intel Xeon).", "vdW-DF2 single point (89 atoms): 163 s on 8 vCPUs (AMD EPYC)."]}